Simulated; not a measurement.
{"material": "amorphous SiO₂/largely crystalline HfO₂ with an oxide layer of 50% Ga and 50% Tc", "family": "dipole layers between amorphous silica and largely crystalline hafnia", "design": {"dopant": "Ga", "codopant": "Tc", "share": 50}, "added_cations_1e14_per_cm2": {"Ga": 3.63, "Tc": 3.63}, "method": "Learned potentials made this structure. NEP89 quenched the two films, and PET-MAD relaxed them, and then, with every mass set to 25 u, melted the middle of the stack at 5000 K, held it at 3200 K for 4.5 ps, cooled it to 1400 K in 9 ps and then to 100 K, and relaxed it. r²SCAN at 500 eV (PAW, Γ point, dipole correction) then relaxed it for up to 12 steps, towards 0.12 eV/Å. Atoms tagged 0 stayed where the potentials put them, and those tagged 2 moved as one body. The undoped stacks' and crystalline oxides' values were calculated beforehand in the DFT code, with the same PAW files. A threshold shift is the vacuum step of a blank, which is the same stack with a layer of HfO₂, less this stack's. In trials with Tc alone, no chain of bonds joined the silica to the hafnia in 8 of 11 cells. The shift of such a cell is that of two separate faces with the oxide between them, and not of a bonded gate stack.", "check_against_measurements": "This method missed its check: for six elements, differences between mean shifts were 0.32 V off, where 0.25 was allowed and predicting no change gives 0.44. That supports a large change's direction, and not its size. The other quantities are unchecked. No measured shift was compared for Ga. No measured shift was compared for Tc.", "limits": "There is no silicon channel, gate metal or fixed charge, and the layer was put at the interface by hand. The potentials have no explicit long-range electrostatics. PET-MAD's energies favour large dipoles more than r²SCAN's do, so it probably exaggerates differences between layers. The slab's free faces can set its gap. The melt's height is fixed by an assumed volume for each oxide, which the added thickness mostly repeats.", "note": "This is one small glass. Its step scatters from glass to glass by 0.6 to 1.2 V, depending on the layer, so only the mean of many is a prediction. A state's shares are as the DFT code divides it among the atoms, and another division would give other shares.", "zero_of_the_shifts": "The blank only adds HfO₂ to HfO₂, which should shift nothing, yet its vacuum step lies 0.26 ± 0.05 V from that of the stack with no layer, for an unknown cause. So the zero of these shifts is unsure by about that much, and those from the blank were mostly more negative than the measured ones. This layer's mean shift is negative from the blank and positive from the stack with no layer, so the calculation doesn't show which way it moves a threshold.", "threshold_shift_of_all_cells_V": {"mean": -0.066, "standard_error": 0.079, "cells": 108, "mean_from_the_stack_with_no_layer": 0.228}, "r2SCAN": {"vacuum_step_hafnia_less_silica_eV": -1.36, "slab_gap_eV": 1.161, "highest_filled_state_shares": {"O": 0.95, "Si": 0.0, "Hf": 0.05, "Ga": 0.0, "Tc": 0.0}, "lowest_empty_state_shares": {"O": 0.48, "Si": 0.0, "Hf": 0.01, "Ga": 0.02, "Tc": 0.5}, "threshold_shift_V": 0.131, "largest_force_left_eV_per_angstrom": 1.27, "dopants": {"Ga": {"effective_coordination_number": 4.5, "oxygen_bond_angstrom": 1.902, "share_of_its_oxygens_on_Si": 0.22, "share_of_its_oxygens_on_Hf": 0.56}, "Tc": {"effective_coordination_number": 3.9, "oxygen_bond_angstrom": 1.72, "share_of_its_oxygens_on_Si": 0.0, "share_of_its_oxygens_on_Hf": 0.31}}, "Si_O_Si_bridges": 46, "oxygens_on_one_Si": 4, "O_O_bonds": 0}, "structure_from_the_learned_potentials": {"cell_angstrom": [10.5, 10.5, 30.0], "elements": "O Si O O Si Si O O O O O Si O Si O Si O O Si O O O O Si Si O Si O Si O Si O O O Si Si O O Si O O O Si O Si O Si Si Si O O O Si Si O O O Si O O O O O O O Si O O O O O O O O O Hf Hf O O O O O O O O Hf O O O O O O O Hf O O O O O O Hf Hf O O O O Hf O Hf Hf O O O Hf Hf O O O O Hf O O O Hf O Hf O O O Hf Hf Hf O Hf O Hf O Hf Hf Hf Hf O O Hf Ga Tc O Tc O Ga O O O Tc O O Tc Ga O O O Ga O O O O O O O O O O", "tags": "1000001100100110001011011011110010101011100100010011000011100010000010102122111222221221122212122111122111111221111212211121222222222211112211111111111111111111111111111111", "positions_angstrom": [[8.374, 9.428, 9.503], [5.124, 1.172, 6.093], [5.323, 3.706, 8.431], [8.865, 1.651, 5.796], [7.66, 2.62, 6.315], [10.136, 1.412, 6.766], [8.158, 1.149, 12.549], [3.825, 0.34, 10.222], [8.237, 4.099, 6.063], [4.528, 6.225, 8.437], [0.283, 8.394, 12.177], [8.641, 9.618, 7.923], [7.549, 8.554, 5.072], [3.799, 10.103, 13.695], [3.576, 2.578, 11.541], [0.167, 6.698, 8.457], [8.772, 8.165, 7.221], [3.753, 8.69, 8.898], [2.854, 9.972, 9.289], [9.89, 0.076, 7.645], [10.065, 4.206, 10.076], [4.853, 0.677, 12.682], [0.75, 8.021, 7.661], [9.861, 7.261, 11.461], [1.15, 9.737, 11.839], [2.434, 0.303, 7.957], [7.346, 8.592, 10.469], [8.29, 7.627, 11.379], [2.471, 3.452, 10.74], [3.271, 4.449, 9.796], [5.025, 7.752, 8.482], [9.002, 6.321, 5.253], [5.872, 1.861, 10.244], [10.246, 2.674, 7.795], [9.526, 1.57, 11.861], [6.013, 2.256, 8.628], [0.24, 0.53, 12.179], [3.163, 4.462, 7.034], [10.422, 2.752, 9.413], [1.58, 4.298, 11.784], [6.508, 9.494, 11.483], [3.552, 1.296, 5.713], [1.809, 5.321, 6.732], [2.49, 9.867, 12.779], [9.44, 5.14, 6.281], [1.423, 5.681, 8.285], [2.34, 0.419, 6.347], [10.457, 4.379, 11.671], [8.935, 7.883, 5.613], [7.305, 10.165, 7.199], [1.592, 9.644, 10.266], [9.862, 3.076, 12.426], [4.047, 4.688, 8.426], [1.264, 8.144, 6.112], [5.156, 1.198, 7.731], [0.493, 4.634, 6.011], [6.255, 7.838, 9.539], [4.567, 1.376, 11.143], [9.491, 1.684, 10.216], [9.471, 5.82, 7.759], [0.996, 1.225, 5.942], [10.416, 8.448, 5.208], [9.977, 5.82, 12.204], [2.024, 6.709, 5.865], [6.22, 2.295, 5.603], [6.49, 9.203, 6.15], [7.465, 2.416, 7.919], [5.609, 8.139, 7.006], [10.393, 7.12, 9.95], [2.268, 9.375, 5.825], [1.493, 2.497, 9.839], [5.518, 10.246, 5.416], [4.498, 5.137, 24.878], [0.413, 5.146, 21.14], [6.982, 10.386, 23.111], [8.457, 3.386, 24.498], [9.305, 6.892, 20.848], [4.478, 8.436, 17.156], [5.587, 4.797, 21.12], [1.733, 3.383, 23.112], [4.5, 8.635, 24.875], [6.98, 3.387, 23.115], [9.705, 3.395, 22.91], [4.501, 1.636, 24.875], [3.777, 6.543, 15.669], [5.868, 5.137, 23.405], [4.458, 10.388, 22.918], [2.954, 3.951, 19.714], [5.616, 8.857, 21.137], [1.733, 6.883, 23.114], [2.058, 1.631, 24.925], [9.752, 1.638, 24.864], [8.393, 1.684, 21.114], [0.619, 5.133, 23.397], [2.59, 7.024, 19.116], [7.312, 8.637, 24.926], [2.057, 5.131, 24.927], [0.392, 1.65, 21.319], [8.359, 8.69, 20.982], [8.097, 10.48, 19.316], [1.643, 1.688, 19.673], [0.622, 8.632, 23.395], [4.454, 6.888, 22.92], [5.436, 3.054, 19.137], [8.328, 5.153, 20.926], [0.417, 3.274, 19.291], [9.54, 10.448, 20.826], [2.822, 1.717, 17.939], [3.396, 10.295, 17.249], [0.623, 1.632, 23.394], [7.313, 1.635, 24.925], [0.438, 8.736, 21.192], [5.164, 1.569, 16.803], [6.961, 1.65, 19.65], [9.486, 3.431, 20.79], [2.058, 8.634, 24.926], [2.578, 5.055, 17.42], [6.982, 6.886, 23.116], [1.735, 10.384, 23.109], [6.872, 8.875, 19.566], [9.126, 6.298, 15.221], [7.989, 3.362, 19.285], [9.751, 5.138, 24.871], [1.323, 8.676, 19.227], [9.753, 8.634, 24.866], [8.458, 6.884, 24.499], [4.453, 3.391, 22.92], [9.705, 6.887, 22.91], [7.311, 5.136, 24.928], [3.203, 3.382, 24.504], [8.459, 10.384, 24.496], [5.87, 1.635, 23.404], [9.708, 10.387, 22.91], [3.205, 10.382, 24.502], [0.073, 6.975, 19.309], [3.913, 3.545, 17.899], [2.921, 9.943, 19.569], [6.692, 4.994, 19.457], [3.205, 6.882, 24.504], [5.871, 8.636, 23.403], [4.39, 0.0, 20.819], [5.718, 1.61, 21.279], [3.21, 1.726, 20.943], [1.297, 5.249, 19.149], [5.03, 7.962, 15.424], [9.156, 4.987, 16.338], [3.861, 3.545, 15.719], [3.166, 4.963, 14.966], [1.795, 9.27, 17.33], [4.352, 3.331, 20.974], [0.372, 0.092, 19.281], [4.724, 8.78, 13.846], [5.526, 0.064, 19.129], [6.592, 1.559, 15.816], [10.45, 5.129, 17.502], [3.497, 0.092, 15.207], [8.102, 8.285, 16.2], [3.777, 6.661, 17.746], [7.886, 1.577, 16.905], [9.25, 7.748, 17.304], [6.598, 2.958, 14.899], [6.774, 0.082, 12.848], [7.341, 6.938, 19.357], [6.734, 7.279, 15.501], [7.658, 4.958, 17.188], [8.854, 9.236, 15.037], [9.354, 3.569, 15.468], [5.073, 5.405, 18.139], [7.102, 9.268, 17.229], [1.508, 4.857, 14.775], [3.827, 5.009, 13.436], [6.613, 0.145, 14.711]]}, "structure_after_r2SCAN": {"cell_angstrom": [10.5, 10.5, 30.0], "elements": "O Si O O Si Si O O O O O Si O Si O Si O O Si O O O O Si Si O Si O Si O Si O O O Si Si O O Si O O O Si O Si O Si Si Si O O O Si Si O O O Si O O O O O O O Si O O O O O O O O O Hf Hf O O O O O O O O Hf O O O O O O O Hf O O O O O O Hf Hf O O O O Hf O Hf Hf O O O Hf Hf O O O O Hf O O O Hf O Hf O O O Hf Hf Hf O Hf O Hf O Hf Hf Hf Hf O O Hf Ga Tc O Tc O Ga O O O Tc O O Tc Ga O O O Ga O O O O O O O O O O", "tags": "1000001100100110001011011011110010101011100100010011000011100010000010102122111222221221122212122111122111111221111212211121222222222211112211111111111111111111111111111111", "positions_angstrom": [[8.382, 9.423, 9.498], [5.124, 1.172, 6.093], [5.323, 3.706, 8.431], [8.865, 1.651, 5.796], [7.66, 2.62, 6.315], [10.136, 1.412, 6.766], [8.156, 1.108, 12.461], [3.828, 0.404, 10.173], [8.237, 4.099, 6.063], [4.528, 6.225, 8.437], [0.301, 8.378, 12.171], [8.641, 9.618, 7.923], [7.549, 8.554, 5.072], [3.878, 10.27, 13.534], [3.614, 2.635, 11.492], [0.167, 6.698, 8.457], [8.772, 8.165, 7.221], [3.753, 8.69, 8.898], [2.871, 9.984, 9.284], [9.89, 0.076, 7.645], [10.065, 4.188, 10.044], [4.869, 0.766, 12.568], [0.75, 8.021, 7.661], [9.854, 7.263, 11.448], [1.175, 9.721, 11.827], [2.434, 0.303, 7.957], [7.336, 8.596, 10.447], [8.285, 7.634, 11.359], [2.468, 3.465, 10.716], [3.242, 4.488, 9.782], [5.025, 7.752, 8.482], [9.002, 6.321, 5.253], [5.923, 1.883, 10.221], [10.246, 2.674, 7.795], [9.535, 1.534, 11.82], [6.013, 2.256, 8.628], [0.27, 0.518, 12.164], [3.163, 4.462, 7.034], [10.435, 2.733, 9.401], [1.562, 4.272, 11.782], [6.486, 9.518, 11.417], [3.552, 1.296, 5.713], [1.809, 5.321, 6.732], [2.531, 9.844, 12.745], [9.44, 5.14, 6.281], [1.423, 5.681, 8.285], [2.34, 0.419, 6.347], [10.437, 4.356, 11.635], [8.935, 7.883, 5.613], [7.305, 10.165, 7.199], [1.614, 9.636, 10.258], [9.853, 3.046, 12.377], [4.047, 4.688, 8.426], [1.264, 8.144, 6.112], [5.156, 1.198, 7.731], [0.493, 4.634, 6.011], [6.265, 7.82, 9.52], [4.604, 1.432, 11.078], [9.52, 1.646, 10.18], [9.471, 5.82, 7.759], [0.996, 1.225, 5.942], [10.416, 8.448, 5.208], [9.954, 5.8, 12.145], [2.024, 6.709, 5.865], [6.22, 2.295, 5.603], [6.49, 9.203, 6.15], [7.465, 2.416, 7.919], [5.609, 8.139, 7.006], [10.392, 7.134, 9.941], [2.268, 9.375, 5.825], [1.508, 2.496, 9.821], [5.518, 10.246, 5.416], [4.239, 5.667, 24.247], [0.14, 5.674, 20.528], [6.724, 10.916, 22.479], [8.198, 3.916, 23.866], [9.037, 7.44, 20.24], [4.584, 8.806, 17.156], [5.278, 5.33, 20.498], [1.474, 3.913, 22.48], [4.241, 9.165, 24.243], [6.721, 3.917, 22.483], [9.446, 3.924, 22.279], [4.242, 2.166, 24.244], [3.329, 7.308, 15.479], [5.609, 5.667, 22.774], [4.199, 10.918, 22.286], [2.633, 4.375, 19.087], [5.374, 9.408, 20.454], [1.474, 7.412, 22.482], [1.799, 2.161, 24.294], [9.494, 2.168, 24.232], [8.131, 2.173, 20.425], [0.36, 5.663, 22.765], [2.312, 7.446, 18.784], [7.053, 9.167, 24.294], [1.798, 5.66, 24.295], [0.111, 2.18, 20.693], [8.053, 9.185, 20.277], [7.768, 10.952, 18.654], [1.365, 2.267, 19.097], [0.363, 9.162, 22.763], [4.195, 7.418, 22.288], [5.136, 3.55, 18.524], [8.046, 5.711, 20.341], [0.097, 3.799, 18.679], [9.242, 10.937, 20.174], [2.613, 2.146, 17.403], [3.373, 10.718, 17.044], [0.364, 2.162, 22.762], [7.054, 2.165, 24.293], [0.125, 9.227, 20.595], [4.859, 2.626, 16.039], [6.715, 2.168, 18.936], [9.184, 3.954, 20.196], [1.799, 9.164, 24.294], [2.251, 5.571, 16.88], [6.723, 7.416, 22.484], [1.476, 10.913, 22.477], [6.533, 9.345, 18.82], [8.785, 6.612, 14.612], [7.698, 3.926, 18.738], [9.492, 5.668, 24.239], [1.068, 9.148, 18.672], [9.494, 9.164, 24.234], [8.2, 7.414, 23.867], [4.194, 3.921, 22.288], [9.446, 7.417, 22.278], [7.052, 5.666, 24.297], [2.944, 3.912, 23.872], [8.2, 10.914, 23.864], [5.611, 2.165, 22.772], [9.45, 10.916, 22.278], [2.946, 10.912, 23.87], [-0.232, 7.504, 18.656], [3.622, 4.036, 17.248], [2.684, 10.335, 19.133], [6.421, 5.519, 18.869], [2.946, 7.412, 23.872], [5.612, 9.166, 22.772], [4.159, 0.542, 20.235], [5.483, 2.135, 20.623], [2.942, 2.23, 20.35], [0.993, 5.757, 18.61], [4.955, 8.286, 15.374], [8.94, 5.3, 15.746], [3.311, 4.244, 15.015], [2.594, 5.792, 14.648], [1.808, 9.599, 16.853], [4.1, 3.813, 20.338], [0.145, 0.585, 18.676], [4.973, 9.072, 13.758], [5.146, 0.634, 18.365], [6.408, 2.371, 15.333], [10.112, 5.659, 16.959], [3.618, 0.343, 15.019], [7.948, 8.544, 15.465], [3.522, 7.17, 17.466], [7.454, 2.35, 16.696], [9.423, 8.378, 16.267], [6.757, 3.56, 14.203], [6.893, -0.086, 12.89], [7.082, 7.428, 18.606], [6.528, 7.353, 15.385], [7.436, 5.19, 16.55], [8.123, 9.405, 13.971], [9.328, 3.858, 14.993], [4.783, 5.841, 17.555], [7.06, 9.567, 16.526], [0.935, 5.706, 14.478], [3.205, 6.207, 13.143], [6.456, 0.792, 14.608]]}, "run_times": ["melt and quench of 2 cells with the learned potential PET-MAD, 64 runs (172 atoms): 3,094 to 6,171 s each on 4 vCPUs (AMD EPYC, Intel Xeon).", "r²SCAN relaxation, 128 runs (172 atoms): 133 to 1,219 s each on 16 vCPUs (AMD EPYC, Intel Xeon).", "HSE06 single point, 4 runs (172 atoms): 680 to 1,584 s each on 16 vCPUs (AMD EPYC, Intel Xeon)."]}